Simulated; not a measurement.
{"formula": "Au2GaBi", "space_group": "R-3m", "property": "Mössbauer parameters", "of": {"nucleus": "197Au"}, "method": {"name": "r²SCAN", "program": "dft", "known_error": "Those of linear gold(I) were 11 to 38% too small, and those of square-planar gold(III) up to 1.9 mm/s off, most of all where the measured one is near zero."}, "notes": ["Spin–orbit coupling is left out, which can move the gradients at and beside Au and Bi. In our tests it moved some heavy elements' by next to nothing, and Bi's in Bi₂Se₃ by over half.", "The line was fitted to shifts from −1.47 to +2.45 mm/s, so one outside that range may be further off."], "values": {"sites": {"Au": {"isomer_shift_mm_per_s": null, "quadrupole_splitting_mm_per_s": 0.12, "Vzz_1e21_V_per_m2": 1.1, "asymmetry": 0, "Vzz_axis": "along c"}}}, "structure": {"cell": {"a": 4.174, "c": 17.282}, "sites": [["Au", "6c", 0, 0, 0.2718], ["Ga", "3a", 0, 0, 0], ["Bi", "3b", 0, 0, 0.5]], "relaxed_in": "r²SCAN", "starting_structure": "a calculated one from the Alexandria database"}, "ground_state": {"method": "r²SCAN", "program": "dft", "energy_above_hull_meV_per_atom": 58, "magnetic_order": "none"}, "notes_on_the_results": {"notes": ["The parameters are for atoms at rest. Velocities are for the γ ray of 77.3 keV. The splitting has the sign of eQVzz, for the ground level's tabulated quadrupole moment Q of +547 mb (Stone, IAEA, INDC(NDS)-0833, 2021).", "At Au the isomer shift comes out as +3.76 mm/s.", "At Au, a coarser mesh of k-points changes the quadrupole splitting by 0.02 mm/s.", "By Löwdin's projections in the DFT code, Au's d orbitals hold 9.63 electrons, and dxy + dx²−y² − (dxz + dyz)/2 − dz² is −0.04, with z along the axis of Vzz. These counts move charge from anions to cations, so they compare only between sites with like neighbours, and to about 0.03 electron. A positive imbalance makes Vzz more positive, but uneven p orbitals, which aren't counted, often outweigh it.", "The isomer shift is against a source in Pt, from the density at the nucleus by a straight line that is fitted to the measured shifts of 12 sites. It misses those by nearly a fifth of their range, so the shift isn't given as a value."]}, "run_times": {"this_property": ["r²SCAN single point with electric field gradients (4 atoms, 12,544 k-points): 2.5 min on 4 vCPUs (Intel Xeon).", "r²SCAN single point with electric field gradients on a coarser k-mesh as a check (4 atoms, 5,324 k-points): 74 s on 4 vCPUs (Intel Xeon).", "r²SCAN single point (4 atoms, 2,560 k-points): 36 s on 4 vCPUs (Intel Xeon).", "Together these used 17 vCPU-minutes."]}}